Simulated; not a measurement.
{"formula": "Co2CuAl3", "space_group": "P4/mmm", "property": "optical response and colour of a metal", "method": {"name": "r²SCAN", "program": "dft", "known_error": "In our tests on 21 metals, its reflectance near 633 nm missed the measured one by 4 percentage points in the median, but by 19 to 28 in copper, TiN and AuAl₂, and in an earlier test by 38 in VN."}, "notes": ["The spectrum is that of independent particles, without local fields or spin–orbit coupling. The free electrons' damping isn't calculated, but taken as 0.1 eV. The transitions between bands are smeared by 0.1 eV, and their lifetimes, which would smooth peaks and dips, are left out.", "A reflectance is a flat surface's at normal incidence, and the colour is that of its mirror reflection in daylight. They and ε are means over polarisations. The film is free-standing and has that mean ε, and the sunlight is AM1.5G. The sphere is far smaller than the wavelength, and a value for a range is a mean over photon energy. The dip is the lowest clear local minimum from 390 to 750 nm, and its place is only rough.", "These are the figures of the magnetic order that is given, and can change much with that order. The plasma energy and colour can be far off if the moments are false. Its magnetic order, with its orbitals, has less symmetry than the structure, and so adds to any difference between polarisations. Domains, or warmth, would average that part out.", "The lowest plasmon is taken as the first energy at which ε₁ rises through zero with an ε₂ under 2, or under 5 if that zero is sharp. The strongest peak of energy loss can lie far higher. Over 8 eV ε₁ often grazes zero, so the plasmon can be many eV wide, and another zero could have counted. Its energy hasn't been tested against measurement.", "The remaining notes are on the crystal's structure and ground state.", "r²SCAN puts the magnetic metals Cr, Fe and Co too low in energy beside many of their compounds, so one that has been made can seem unstable, most of all where that element is among its competing phases.", "r²SCAN can give a metal moments that are too large, or that the real one lacks, and can choose the wrong order."], "caution": "The crystal's structure or ground state is in some doubt; see the notes after the results.", "structure": {"cell": {"a": 2.848, "c": 8.803}, "sites": [["Co", "2g", 0, 0, 0.337], ["Cu", "1a", 0, 0, 0], ["Al", "1d", 0.5, 0.5, 0.5], ["Al", "2h", 0.5, 0.5, 0.1797]], "relaxed_in": "r²SCAN", "starting_structure": "a calculated one from the Alexandria database"}, "values": {"unscreened_plasma_energy_of_free_electrons_eV": 4.22, "polarisation_of_plasmon_and_onset": "none, as they are those of the mean ε", "lowest_plasmon_eV": 18.78, "interband_onset_eV": null, "reflectance_percent": {"450 nm": 39, "550 nm": 45, "633 nm": 52, "650 nm": 54}, "permittivity_at_633_nm": {"ε1": -3.0, "ε2": 12}, "dip_in_reflectance": {"wavelength_nm": 460, "reflectance_percent": 39}, "interband_ε2": {"0.5 eV": 56, "0.75 eV": 45, "1 eV": 38, "1.25 eV": 27, "1.5 eV": 22, "2 eV": 12, "3 eV": 13, "5 eV": 10}, "plasmonic_quality_−ε1/ε2_at_633_nm": 0.24, "colour_CIELAB": {"L*": 73, "a*": 3, "b*": 6, "C*": 7}, "sunlight_absorbed_by_an_opaque_piece_percent": 43, "daylight_through_a_10_nm_film_percent": 35, "width_of_hyperbolic_range_eV": null, "absorption_of_a_small_sphere_in_water_um2_per_um3": {"400 to 700 nm": 18, "700 to 1350 nm": 5.8}, "mean_interband_ε2_from_800_to_2500_nm": 36}, "ground_state": {"method": "r²SCAN", "program": "dft", "energy_above_hull_meV_per_atom": 7, "magnetic_order": "antiferromagnetic"}, "notes_on_the_results": {"notes": ["The free electrons' plasma energy is 4.22 eV (4.3 across c and 4.1 along c). The mean ε₁ first rises through zero at 2.15 eV, but with an ε₂ of 12 that is too damped to count as a plasmon. The lowest zero that is sharp, or has little loss, is the plasmon at 18.78 eV.", "Up to 8 eV, the mean ε₂ of the transitions between bands has local peaks of 14 at 3.2 eV and 12 at 5.7 eV. It is already over 1 at 0.3 eV, the lowest energy that is looked at, so no onset is given. A clear window, in which it stays under 1 just above the plasmon, is looked for only where the plasmon lies under 5 eV.", "At 633 nm, by axis, ε is −2.0 + 13i across c and −5.0 + 11i along c. Depending on the polarisation, the reflectance runs from 45 to 57%, a contrast of 12 points.", "The absorption of a small sphere of it in water has no strong, clear peak between 0.5 and 5 eV, but rises to 42 μm² per μm³ by 5 eV. The sphere's plasmon needs ε₁ near −3.5 and a small ε₂.", "From 3.35 eV to 4.24 eV, ε₁ is negative for one polarisation and positive for another, and that is the widest of several such stretches. But to count as hyperbolic it has to be larger in size than ε₂ in both, and no such range is 0.05 eV wide. Within that stretch it comes nearest at 3.70 eV, where ε is 1.2 + 10i across c and −2.2 + 12i along c.", "The order of its spins splits polarisations that the structure makes alike, so its contrast between polarisations and any hyperbolic range may owe something to that order, and aren't given as values.", "The remaining notes are on the crystal's structure and ground state.", "In its magnetic order, a distortion strains the crystal by up to 0.9%, which is averaged out in the structure that is given."]}, "run_times": {"this_property": ["r²SCAN single point with independent-particle optics (12 atoms, 576 k-points, 131 bands, k·p interpolation between the k-points, spin-polarised): 1.9 min on 16 vCPUs (AMD EPYC)."]}}